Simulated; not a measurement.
{"formula": "Sc4Co2RuGa", "space_group": "R-3m", "property": "magnetic ground state among collinear orders", "method": {"name": "r²SCAN", "program": "dft", "known_error": "On metals of V to Ni other than oxides and halides in our tests, it told rightly whether a magnet has a net moment or is an antiferromagnet in 82 of 96, made strong magnets' net moments 14% too large on average, and gave moments to 13 of 22 that have no magnetic order. Its competing phases and elements may have used any of our builds. Put on one zero, their energies agreed within 0.13 meV per atom in nine of ten, but about one magnetic run in fifty ended in another state."}, "notes": ["The moments are spins alone, and a site's is that within a sphere whose radius is about 0.4 of its atom's shortest bond.", "A label such as Sc1 counts that element's sites, in the structure's order.", "r²SCAN puts the magnetic metals Cr, Fe and Co too low in energy beside many of their compounds, so one that has been made can seem unstable, most of all where that element is among its competing phases.", "Plain r²SCAN's moments in the antiferromagnetic metals that we tested were about right where the measured ones are large, but 1 to 2 μB too high where those are about 2 μB or less. Plain r²SCAN also gives moments, small or large, to many metals that have no magnetic order."], "caution": "Some of these results are doubtful; see the notes after them.", "values": {"magnetic_order": "antiferromagnetic", "kind_of_order_is_decided_in_this_method": true, "net_moment_μB_per_formula_unit": 0.0, "site_moments_μB": {"Sc1": [0.07, -0.07], "Co": [1.47, -1.47], "Ru": [0.13, -0.13]}, "list_of_orders": [{"order": "the ground state's order (spins opposed in 1/3 of the Co–Co pairs at 4.50 Å and 2/3 at 4.64 Å)", "energy_meV_per_magnetic_atom": -77}, {"order": "spins opposed in all of the Co–Co pairs at 4.50 Å and none at 4.64 Å", "energy_meV_per_magnetic_atom": -37}, {"order": "spins opposed in 2/3 of the Co–Co pairs at 4.50 Å and 2/3 at 4.64 Å", "energy_meV_per_magnetic_atom": -2.7}, {"order": "parallel spins", "energy_meV_per_magnetic_atom": 0}]}, "structure": {"cell": {"a": 4.555, "c": 22.362}, "sites": [["Sc", "6c", 0, 0, 0.1201], ["Sc", "6c", 0, 0, 0.3712], ["Co", "6c", 0, 0, 0.2487], ["Ru", "3a", 0, 0, 0], ["Ga", "3b", 0, 0, 0.5]], "relaxed_in": "r²SCAN", "starting_structure": "a calculated one from the Alexandria database"}, "ground_state": {"method": "r²SCAN", "program": "dft", "energy_above_hull_meV_per_atom": 14}, "notes_on_the_results": {"notes": ["By their coarse meshes of k-points, the list's energies can be several meV off.", "Spins are opposed in 1/3 of the Co–Co pairs at 4.52 Å and in 2/3 at 4.56 Å. The spins form (101) layers 2.0 Å apart, two up and two down.", "This is the lowest state found from nine collinear starts. The list's distances and energies, per Co, are from rougher runs with fewer k-points, on the structure relaxed from parallel spins. With the two compared states relaxed and with the full k-points, this state lies 76 meV per Co below parallel spins. The list leaves out further states, from +3.4 up.", "In its magnetic order, a distortion shifts atoms by up to 0.02 Å, which is averaged out in the structure that is given."]}}